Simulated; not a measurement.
{"formula": "Ni3B", "space_group": "Cmcm", "property": "Raman spectrum", "method": {"name": "harmonic modes at Γ, from force constants by perturbation theory in r²SCAN", "program": "The DFT code, with our own scripts for the modes and their symmetries", "known_error": "In our tests on 8 metals, half of 23 measured Raman lines were met within 2.1%, but three were 13 to 15% off."}, "notes": ["Only a few kinds of bond are examined in naming a mode's motion, so it may also stretch others.", "The lines' areas aren't calculated.", "The k-points can move a metal's low modes far: in our tests a denser mesh raised one by half in one metal, and made a large imaginary one real in another."], "caution": "Some of these results are doubtful; see the notes after them.", "structure": {"cell": {"a": 2.733, "b": 8.073, "c": 6.629}, "sites": [["Ni", "4c", 0, 0.0755, 0.25], ["Ni", "8f", 0, 0.3613, 0.0644], ["B", "4c", 0, 0.7612, 0.25]], "relaxed_in": "r²SCAN", "starting_structure": "a calculated one from the Alexandria database"}, "values": {"lines_allowed_by_symmetry": 12, "strongest_line_cm-1": null, "strongest_line_percent_of_area": null, "strongest_line_efficiency_1e-9_per_cm_per_sr": null, "total_efficiency_1e-9_per_cm_per_sr": null, "lines": [{"frequency_cm-1": 151, "symmetry": "B3g", "kinetic_energy_and_motion": "Ni 95%"}, {"frequency_cm-1": 160, "symmetry": "B1g", "kinetic_energy_and_motion": "Ni 97%"}, {"frequency_cm-1": 167, "symmetry": "Ag", "kinetic_energy_and_motion": "Ni 94%"}, {"frequency_cm-1": 212, "symmetry": "B1g", "kinetic_energy_and_motion": "Ni 98%"}, {"frequency_cm-1": 226, "symmetry": "B2g", "kinetic_energy_and_motion": "Ni 100%"}, {"frequency_cm-1": 226, "symmetry": "B3g", "kinetic_energy_and_motion": "Ni 99%"}, {"frequency_cm-1": 271, "symmetry": "Ag", "kinetic_energy_and_motion": "Ni 94%"}, {"frequency_cm-1": 308, "symmetry": "B3g", "kinetic_energy_and_motion": "Ni 97%"}, {"frequency_cm-1": 326, "symmetry": "Ag", "kinetic_energy_and_motion": "Ni 100%"}, {"frequency_cm-1": 462, "symmetry": "Ag", "kinetic_energy_and_motion": "B 88%; stretches Ni–B"}, {"frequency_cm-1": 488, "symmetry": "B3g", "kinetic_energy_and_motion": "B 91%; stretches Ni–B"}, {"frequency_cm-1": 595, "symmetry": "B1g", "kinetic_energy_and_motion": "B 95%; stretches Ni–B"}], "optical_modes_by_where_symmetry_allows_them": {"Raman": "4Ag + 3B1g + B2g + 4B3g", "infrared": "3B1u + 3B2u + 2B3u", "neither Raman nor infrared": "Au"}}, "ground_state": {"method": "r²SCAN", "program": "dft", "energy_above_hull_meV_per_atom": 32, "magnetic_order": "none"}, "notes_on_the_results": {"notes": ["In r²SCAN the crystal has no gap, so any laser would be in resonance.", "A separate calculation of its harmonic spectrum, by frozen waves, found no imaginary mode at its own wavevectors.", "The remaining notes are on the crystal's structure and ground state.", "The crystal lies 32 meV per atom above another structure of this formula, a measured one (COD 8102955) in space group Pnma."]}, "run_times": {"this_property": ["r²SCAN DFPT Γ-point phonons with their ground state (8 atoms, 1,176 k-points): 16 min on 16 vCPUs (Intel Xeon)."]}}